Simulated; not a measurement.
{"formula": "Mg2Ga2S5", "space_group": "P-3m1", "property": "surface energy and band edges", "of": {"face": "(0 0 0 1)", "termination": "S, with Ga at 0.99 Å beneath it as cut"}, "method": {"name": "r²SCAN+rVV10 on a slab, with HSE06 for the band edges that are marked so", "program": "dft", "known_error": "In our tests on ten faces, ionisation energies were on average 0.4 eV off in HSE06 and 0.8 in r²SCAN, and up to 1.1 and 1.7 too low (MgO), and seven faces' affinities 0.3 and 0.4 eV off on average, and up to 0.9 and 1.2; the surface energy is untested."}, "notes": ["Layers, chains or molecules can stay where the learned potential left them, with forces under the limit, so the outer atoms' moves are unsure.", "The cut breaks no bond between nearest neighbours.", "The slab is bare and stoichiometric. A learned potential (PET-OMat) chose its cut and starting positions, from which r²SCAN+rVV10 relaxed it, with its middle held. A reconstruction may have been missed.", "The remaining notes are on the crystal's structure and ground state.", "The gap in r²SCAN+rVV10 is typically 20 to 30% too narrow, by our tests."], "values": {"surface_energy_J_per_m2": 0.13, "cleavage_energy_meV_per_A2": 16.3, "ionisation_energy_eV": 5.77, "electron_affinity_eV": 3.97, "ionisation_energy_hse06_eV": 6.08, "electron_affinity_hse06_eV": 3.72, "gap_at_face_eV": 1.81, "tensile_surface_stress_averaged_over_directions_N_per_m": 0.1, "outer_atoms_move_out_from_slab_middle_A": {"S": 0.0}}, "structure": {"cell": {"a": 3.691, "c": 15.213}, "sites": [["Mg", "2d", "1/3", "2/3", 0.0993], ["Ga", "2d", "1/3", "2/3", 0.6693], ["S", "1a", 0, 0, 0], ["S", "2d", "1/3", "2/3", 0.3957], ["S", "2d", "1/3", "2/3", 0.8126]], "relaxed_in": "r²SCAN+rVV10", "starting_structure": "a calculated one from the Materials Project", "slab": {"atoms": 18, "thickness_A": 30.4, "surface_cell": {"a": 3.69, "b": 3.69, "gamma": 120.0}}}, "ground_state": {"method": "r²SCAN+rVV10", "program": "dft", "energy_above_hull_meV_per_atom": 8, "magnetic_order": "none"}, "run_times": {"this_property": ["The learned potential PET-OMat, first guess at the structure, which DFT may not use (9 atoms): 13 s on 4 vCPUs (AMD EPYC).", "The learned potential PET-OMat, screening and relaxations of candidate slabs (at most 128 atoms, 14 faces): 4.8 min on 16 vCPUs (AMD EPYC).", "r²SCAN+rVV10 relaxation in a fixed cell (9 atoms, 25 k-points, cell with vacuum, 3 steps): 5 s on 4 vCPUs (AMD EPYC 9R45).", "r²SCAN+rVV10 relaxation in a fixed cell (18 atoms, 25 k-points, cell with vacuum, 2 steps): 6 s on 16 vCPUs (AMD EPYC).", "r²SCAN+rVV10 single point, 4 runs: from 4 s (9 atoms, 36 k-points, cell with vacuum) to 10 s (18 atoms, 36 k-points, cell with vacuum) on 4 vCPUs, summing to 23 s.", "r²SCAN+rVV10 single point with band energies (18 atoms, 36 k-points, bands at 16 k-points, cell with vacuum): 7 s on 16 vCPUs (AMD EPYC).", "r²SCAN+rVV10 single point with band energies (9 atoms, 72 k-points, bands at 1 k-point): 6 s on 4 vCPUs (AMD EPYC).", "HSE06 single point (9 atoms, 72 k-points): 9 s on 16 vCPUs (AMD EPYC).", "HSE06 single point (9 atoms, 16 k-points, cell with vacuum): 7 s on 16 vCPUs (AMD EPYC).", "Together these used 87 vCPU-minutes."]}}